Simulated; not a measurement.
{"formula": "Ba3Hf2VO9", "space_group": "C2/m", "property": "magnetic ground state among collinear orders", "method": {"name": "r²SCAN+U (U = 1 eV on V)", "program": "dft", "known_error": "On oxides and halides with a U in our tests, it told rightly whether a magnet has a net moment or is an antiferromagnet in 158 of 184, missed measured ordered moments by 0.3 μB on average, and gave an order to 10 of 11 that really have none. Its competing phases and elements may have used one too. Put on one zero, their energies agreed within 0.13 meV per atom in nine of ten, but about one magnetic run in fifty ended in another state."}, "notes": ["The moments are spins alone, and a site's is that within a sphere whose radius is about 0.4 of its atom's shortest bond.", "A label such as O3 counts that element's sites, in the structure's order.", "The values with spin–orbit coupling rest on a further run, with no atom moved and the spins started along c. All the others leave it out.", "A U can give moments to a compound with one d electron that really has none, as it does the metal SrVO₃, and VO₂, whose ions really pair.", "With a U, an order of the d orbitals can distort a crystal far more than it really does."], "caution": "Some of these results are doubtful; see the notes after them.", "structure": {"cell": {"a": 9.992, "b": 5.828, "c": 7.106, "beta": 90.89}, "sites": [["Ba", "2a", 0, 0, 0], ["Ba", "4i", 0.3341, 0, 0.3368], ["Hf", "4i", 0.334, 0, 0.8273], ["V", "2c", 0, 0, 0.5], ["O", "2b", 0, 0.5, 0], ["O", "4e", 0.25, 0.25, 0], ["O", "4i", 0.1534, 0, 0.6578], ["O", "8j", 0.0846, 0.2452, 0.3398]], "relaxed_in": "r²SCAN+U (U = 1 eV on V)", "starting_structure": "a calculated one from the Alexandria database"}, "values": {"magnetic_order": "antiferromagnetic", "kind_of_order_is_decided_in_this_method": true, "net_moment_μB_per_formula_unit": 0.0, "site_moments_μB": {"V": [0.79, -0.79], "O3": [0.04, -0.04]}, "with_spin_orbit": {"sizes_of_spin_moments_μB": {"V": 0.79}}, "without_it_on_the_same_k_points": {"sizes_of_spin_moments_μB": {"V": 0.79}}, "list_of_orders": [{"order": "the ground state's order (spins opposed in half of the V–V pairs at 5.78 Å, all at 5.83 Å and none at 7.11 Å)", "energy_meV_per_magnetic_atom": -5.6}, {"order": "spins opposed in half of the V–V pairs at 5.78 Å, all at 5.83 Å and all at 7.11 Å", "energy_meV_per_magnetic_atom": -5.6}, {"order": "spins opposed in none of the V–V pairs at 5.78 Å, none at 5.83 Å and all at 7.11 Å", "energy_meV_per_magnetic_atom": -0.4}, {"order": "spins opposed in all of the V–V pairs at 5.78 Å, none at 5.83 Å and none at 7.11 Å", "energy_meV_per_magnetic_atom": -0.2}, {"order": "parallel spins", "energy_meV_per_magnetic_atom": 0}]}, "ground_state": {"method": "r²SCAN+U", "program": "dft", "energy_above_hull_meV_per_atom": 33}, "notes_on_the_results": {"notes": ["By their coarse meshes of k-points, the list's energies can be several meV off.", "The crystal's relaxation began in space group P-3m1 with 15 atoms in the primitive cell, and didn't keep that symmetry.", "The lowest calculated mixture of competing phases rests on the fitted energy of V, with which that metal's compounds are usually off by 0.1 eV for each of its atoms, and seldom by over 0.3. Alloys and other metal-rich compounds of V are left out in r²SCAN+U, and one of them might lower the mixture.", "Spins are opposed in half of the V–V pairs at 5.78 Å and in all at 5.83 Å. The spins form alternating (1 −1 0) layers, 5.0 Å apart.", "This is the lowest state found from seven collinear starts. The list's distances and energies, per V, are from rougher runs with fewer k-points, on the structure relaxed from parallel spins. With the two compared states relaxed and with the full k-points, this state lies 5.5 meV per V below parallel spins. The list leaves out further states, from +0.1 up.", "The electrons with a U may settle in several states, and this is the lowest that a search found in this cell. The orbitals with a U have less symmetry than the starting structure, and the atoms were free to follow. A run that starts from free atoms' orbitals, with high parallel spins, ends instead in a metal. That lies 19 meV per atom above the lowest state that a search of the orbitals finds, with both on a starting guess that a learned potential had relaxed and DFT hadn't."]}}